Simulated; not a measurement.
{"formula": "Y2MnCoSi2", "space_group": "P-4m2", "property": "orbital make-up of the electronic states", "method": {"name": "r²SCAN, with Löwdin's projections of the states", "program": "our DFT code", "known_error": "In our tests on 61 crystals, our DFT code and VASP agreed within 0.05 eV on a centre and 1 point on a share nine times in ten, but another choice of orbitals often changes a share by 10 to 60% of itself, and typically moves a centre by 0.1 eV, or by 0.3 for an early metal's d and 0.7 for a metal's p."}, "notes": ["Our DFT code projects the states on free atoms' orbitals, made orthogonal by Löwdin's method, and our own script averages over energy, so counts and shares are approximate.", "A shell's centre is the mean energy of the middle 80% of its filled states, over all its element's atoms, and its marks are the means around their 10% and 90% points. Its count includes its share of the bonds, so a formally empty shell has one too.", "Energies are from the Fermi level, and states are counted down to −12 eV, or −17 for Y 4d and Si 3p. A shell may have gaps between its marks, so its centre is a mean and needn't be a level. Weight in a distant band can pull a mark far out, and the centre too.", "Densities of states are of both spins, and are converged to about 5%, except beside narrow peaks and in dips. Those at the Fermi level are averaged over about 0.1 eV, so beside a steep edge they take in its tail.", "The rest of the states lies in shells that aren't named, such as most elements' outer s, or in no orbital, as between the atoms. Most metals' empty p shells aren't projected on, so their neighbours' counts and shares take in part of that weight.", "The d shell of Y is wide enough to take in part of the neighbours' states, so its weight in the filled states and at the Fermi level can be too high.", "The remaining notes are on the crystal's structure and ground state.", "r²SCAN puts the magnetic metals Cr, Fe and Co too low in energy beside many of their compounds, so one that has been made can seem unstable, most of all where that element is among its competing phases.", "r²SCAN can give a metal moments that are too large, or that the real one lacks, and can choose the wrong order."], "values": {"filled_shells": {"Y 4d": {"electrons_per_atom": 2.2, "centre_eV": -2.16, "lower_mark_eV": -6.5, "upper_mark_eV": -0.3}, "Mn 3d": {"electrons_per_atom": 5.6, "centre_eV": -3.13, "lower_mark_eV": -4.6, "upper_mark_eV": -1.2}, "Co 3d": {"electrons_per_atom": 7.9, "centre_eV": -2.1, "lower_mark_eV": -3.7, "upper_mark_eV": -0.8}, "Si 3p": {"electrons_per_atom": 3.3, "centre_eV": -2.94, "lower_mark_eV": -4.8, "upper_mark_eV": -1.0}}, "states_at_the_fermi_level_per_eV_per_atom": 0.53, "mean_states_per_eV_per_atom_in_ranges_from_the_fermi_level": {"−1.5 to 0 eV": 0.73, "−0.3 to 0 eV": 0.53, "0 to 0.3 eV": 0.5, "0 to 1.5 eV": 0.74}, "shares_at_the_fermi_level_percent": {"Y 4d": 42, "Mn 3d": 25, "Co 3d": 14, "Si 3p": 9, "the rest": 11}, "states_at_the_fermi_level_per_eV_per_atom_of_its_element": {"Y 4d": 0.66, "Mn 3d": 0.78, "Co 3d": 0.43, "Si 3p": 0.14}}, "structure": {"cell": {"a": 3.978, "c": 6.967}, "sites": [["Y", "2g", 0, 0.5, 0.3298], ["Mn", "1a", 0, 0, 0], ["Co", "1b", 0.5, 0.5, 0], ["Si", "2g", 0, 0.5, 0.7962]], "relaxed_in": "r²SCAN", "starting_structure": "a calculated one from the Open Quantum Materials Database"}, "ground_state": {"method": "r²SCAN", "program": "our DFT code", "energy_above_hull_meV_per_atom": 35, "magnetic_order": "ferrimagnetic"}, "notes_on_the_results": {"notes": ["Within 1.5 eV of the Fermi level the density of states, per eV and atom and averaged over about 0.1 eV, is highest (1.25) at −1.15 eV. Within 1.5 eV of the Fermi level it is lowest (0.48) at +0.15 eV."]}, "run_times": {"this_property": ["Our DFT code, r²SCAN single point with density of states (6 atoms, 405 k-points, 2,890-point k-mesh for the density of states, spin-polarised): 33 s on 16 vCPUs (AMD EPYC)."]}}